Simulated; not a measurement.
{"formula": "Sr3Ag2Sb3", "space_group": "Cmcm", "property": "Bader charges", "method": {"name": "r²SCAN+rVV10, with Bader's analysis of the density", "program": "our DFT code", "known_error": "In our tests on over 100 crystals, our DFT code's and VASP's mean charges of an element differed by 0.01 e in the median, and by about 0.3 e at most, in perchlorates, where our DFT code's match a calculation with all the electrons."}, "notes": ["Sites are numbered by element in the order of the structure's list, and are given only where an element's atoms differ by 0.05 e or more.", "A Bader charge is not an oxidation state: in a salt it's usually smaller, and in an alloy it also counts how the atoms share the space.", "Our own script averages the atoms' charges, and gives any maximum of the density on a bond between two like atoms of a non-metal or metalloid to those atoms.", "Electrons between the atoms, as in an electride, count as an atom's unless the density has a maximum there.", "The values leave out spin–orbit coupling."], "values": {"mean_charges_e": {"Sr": 1.39, "Ag": -0.4, "Sb": -1.12}, "charges_of_unlike_sites_e": {"Sb1": -1.4, "Sb2": -0.98}, "mean_basin_volumes_Å3": {"Sr": 21.0, "Ag": 25.3, "Sb": 39.6}}, "structure": {"cell": {"a": 4.745, "b": 12.107, "c": 16.162}, "sites": [["Sr", "4c", 0, 0.1488, 0.25], ["Sr", "8f", 0, 0.419, 0.1026], ["Ag", "8f", 0, 0.2736, 0.6007], ["Sb", "4c", 0, 0.8541, 0.25], ["Sb", "8f", 0, 0.1252, 0.0475]], "relaxed_in": "r²SCAN+rVV10", "starting_structure": "a calculated one from the Alexandria database"}, "ground_state": {"method": "r²SCAN+rVV10", "program": "our DFT code", "energy_above_hull_meV_per_atom": 95, "magnetic_order": "none"}, "run_times": {"this_property": ["Our DFT code, r²SCAN+rVV10 single point with Bader charges (16 atoms, 192 k-points): 36 s on 16 vCPUs (Intel Xeon)."]}}